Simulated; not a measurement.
{"formula": "MgTe2", "space_group": "Pa-3", "property": "point defect", "of": {"defect": "Sb on Te's site"}, "method": {"name": "r²SCAN+rVV10 supercell at one k-point, searched from several starting structures in PBEsol, corrected for its size, and set against HSE06's band edges", "program": "VASP 6.6.1, with our DFT code for the band edges and the permittivity, and pydefect 0.10.1 for the correction", "known_error": "Twenty-four acceptors' levels were 0.26 eV from measured ones on average, and mostly too deep; formation energies were 0.5 eV off for Schottky and Frenkel pairs, nearly all in halides, and a like calculation of neutral oxygen vacancies was 0.8 eV off."}, "notes": ["Charges from +1 to −1 were calculated, in a supercell of 48 atoms whose images lie 12.2 Å apart. There, at one mean-value k-point, away from Γ, VASP relaxed seven defect structures with PBEsol, and then, with r²SCAN+rVV10, the best at each charge that the defect held. A relaxation stops, often at its first step in the second functional, once it is predicted to gain under 4 meV more in the first or 8 meV in the second, and that gain is counted. One that runs out of steps may have up to 50 meV left. The size correction (after Kumagai and Oba) uses a static permittivity of 12.5.", "Only the nearest neighbours are listed, so longer bonds may be left out.", "The remaining notes are on the crystal's structure and ground state.", "The gap in r²SCAN+rVV10 is typically 20 to 30% too narrow, by our tests."], "caution": "Some of these results are doubtful; see the notes after them.", "structure": {"cell": {"a": 7.044}, "sites": [["Mg", "4a", 0, 0, 0], ["Te", "8c", 0.3868, 0.3868, 0.3868]], "relaxed_in": "r²SCAN+rVV10", "starting_structure": "a measured one from the Crystallography Open Database"}, "values": {"host_band_gap_eV": 1.82, "stable_charges": [0, -1], "further_charges_may_be_stable": true, "transition_levels": [{"charges": "0/-1", "above_valence_band_eV": 0.42, "below_conduction_band_eV": 1.4}], "formation_energy_with_fermi_level_at_valence_band_top_eV": {"0": 1.73, "-1": 2.15}, "formation_energy_with_fermi_level_in_mid_gap_eV": 1.24, "growth_for_these_energies": {"favours_the_defect": "most", "chemical_potentials_from_elements_at_0_K_eV": {"Sb": -0.19, "Te": -0.09}, "in_equilibrium_with": ["solid MgTe from the Materials Project", "solid Sb₂Te₃ from the Materials Project"]}, "unpaired_electrons": {"0": 1, "-1": 0}}, "ground_state": {"method": "r²SCAN+rVV10", "program": "our DFT code", "energy_above_hull_meV_per_atom": 0, "magnetic_order": "none"}, "notes_on_the_results": {"notes": ["Aligned by the mean electrostatic potential, HSE06's valence-band top lies 0.27 eV below r²SCAN+rVV10's, and its conduction-band bottom 0.22 eV above r²SCAN+rVV10's, whose gap is 1.34 eV with the supercell's settings. These values leave out spin–orbit coupling, which narrows the ground state's gap by 0.07 eV. Unless it is said below, a deep level stays put while those edges move, so its depth changes by that edge's shift.", "At a charge of 0 the hole has a wide orbital made of the band's own states, so that hole's energy is counted from the valence-band top, and moves with it from r²SCAN to HSE06.", "At a charge of −1, it has 1 Te at 2.79 Å and 3 Mg at 2.87 Å, where Te had 1 Te at 2.76 Å and 3 Mg at 2.95 Å. At a charge of 0, with one unpaired electron and 37% of the atoms' spin on one Sb, it has 1 Te at 2.77 Å and 3 Mg at 2.89 to 3.00 Å, where Te had 1 Te at 2.76 Å and 3 Mg at 2.95 Å.", "The following capture's numbers are only for information, and aren't settled, since a carrier has a wide orbital, which so small a cell confines. At a charge of 0 the defect can capture an electron from the conduction-band bottom, which frees 1.40 eV. The atoms then move, by 2.0 amu^½ Å in mass-weighted distance, and give 0.15 eV to phonons, so the emission peaks at 1.25 eV. Of that relaxation, 0.05 eV is the correction for the cell's size, mostly for the ions' polarisation beyond it. The motion and its forces are only those within the cell. By the forces that set off that motion, the phonons' mean energy is 23 meV, and so the Huang–Rhys factor is 6.6. That makes the band 0.14 eV wide at half its height in the cold, and 0.21 eV at 300 K. The two states' parabolas cross 2.6 eV up, which is the classical barrier to capture without light. Any error in HSE06's gap passes into these energies.", "These further numbers aren't settled. A state at a charge of +1 isn't counted, since a carrier is too loosely held for this method to be trusted on its energy. If it is counted, then by r²SCAN+rVV10's own states, at +1, 0 and −1, (+1/0) lies 0.00 eV above the valence-band top. A carrier in a wide orbital is counted from its band edge there, and moves with it from r²SCAN to HSE06. The energy of so spread a hole depends on the cell. At its one k-point, the perfect crystal's highest filled level lies 0.00 eV below the valence-band top."]}, "run_times": {"this_property": ["Our DFT code, r²SCAN single point, 2 runs (12 atoms): 5 s (32 k-points) and 13 s (108 k-points) on 4 vCPUs.", "Our DFT code, r²SCAN single point with band energies, 3 runs (12 atoms): from 7 s (32 k-points, bands at 9 k-points) to 11 s (32 k-points, bands at 33 k-points) on 4 vCPUs, summing to 26 s.", "Our DFT code, HSE06 single point with band energies (12 atoms, 54 k-points, bands at 1 k-point): 61 s on 16 vCPUs (AMD EPYC).", "Our DFT code, r²SCAN DFPT Γ-point phonons, permittivity and Born charges with their ground state (12 atoms, 5×5×5 k-mesh, further k-points of its own for the field's response): 54 s on 16 vCPUs (AMD EPYC).", "pydefect, finite-size charge corrections, 9 runs: 2 to 3 s each on 4 vCPUs (AMD EPYC), summing to 25 s.", "Its runs, timed or not, include those on the perfect crystal, and any on an element, but not those behind its hull of competing phases."]}}